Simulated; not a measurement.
{"formula": "LaMg", "space_group": "Pm-3m", "property": "vacancy", "of": {"defect": "Mg vacancy", "charge": 0}, "method": {"name": "r²SCAN supercell, relaxed in a fixed cell", "program": "dft", "known_error": "In 25 pure metals the vacancy's energy was 0.3 eV from the measured one on average and up to 1.1 eV off; no alloy or metallic compound was checked, and of magnetic compounds only two oxides, whose O vacancies were 0.3 and 0.9 eV too high."}, "notes": ["It is in a supercell of 54 atoms that repeats every 11.9 Å.", "Its cell was run without spin, so no moment was looked for.", "In the compound the chemical potential of Mg is at most its element's, and wherever it is lower, the vacancy costs less by as much."], "caution": "Some of these results are doubtful; see the notes after them.", "values": {"formation_energy_with_its_atom_put_in_its_element_eV": 1.19, "the_same_with_no_atom_moved_eV": 1.33, "element_as": "hcp Mg (space group P6_3/mmc)", "change_of_net_moment_muB": null}, "structure": {"cell": {"a": 3.98}, "sites": [["La", "1a", 0, 0, 0], ["Mg", "1b", 0.5, 0.5, 0.5]], "relaxed_in": "r²SCAN", "starting_structure": "a measured one from the Crystallography Open Database"}, "ground_state": {"method": "r²SCAN", "program": "dft", "energy_above_hull_meV_per_atom": 0, "magnetic_order": "none"}, "notes_on_the_results": {"notes": ["The energy with no atom moved is rough, since it adds the gain by relaxing as found on the relaxation's coarser k-points.", "Relaxing moves the nearest atoms: 8 La by 0.07 Å inwards; 6 Mg by 0.13 Å outwards.", "The final run's finer k-points raised the vacancy's energy by 0.12 eV, which is included. A learned potential (PET-OMat) gave DFT its first guess, and found no other low minimum by pushing the atoms around this vacancy."]}, "run_times": {"this_property": ["The learned potential PET-OMat, relaxations of a supercell with a vacancy (53 atoms, 1 defect position): 22 s on 16 vCPUs (AMD EPYC).", "r²SCAN relaxation in a fixed cell, 2 runs (3×3×3 k-mesh, 3 steps): 21 s (53 atoms) and 24 s (54 atoms) on 16 vCPUs (AMD EPYC).", "r²SCAN single point, 2 runs (2 atoms): 5 s (9×9×9 k-mesh) and 7 s (15×15×15 k-mesh) on 4 vCPUs (AMD EPYC).", "r²SCAN single point, 2 runs (53 atoms): 20 s (3×3×3 k-mesh) and 33 s (5×5×5 k-mesh) on 16 vCPUs (AMD EPYC).", "Together these used 33 vCPU-minutes.", "Its runs, timed or not, include those on the perfect crystal, but not any shared ones behind its element's energy."]}}